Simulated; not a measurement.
{"formula": "C10H17Cl3CuN4O", "space_group": "P-1", "property": "relaxed structure and formation energy", "method": {"name": "r²SCAN+rVV10", "program": "dft", "known_error": "On molecular and organic crystals with hydrogen in our tests, none with a Hubbard U, it put 14 formation energies 0.1 eV per atom below their measured enthalpies, and made volumes 5% too small, on average. Its competing phases and elements may have used any of our builds. Put on one zero, their energies agreed within 0.13 meV per atom in nine of ten, but about one magnetic run in fifty ended in another state."}, "notes": ["The hull is built from a list of measured and predicted phases of these elements, in the same method. Most of those were relaxed by a learned potential and then loosely by DFT, which in a few left the potential's cell as it was.", "In our tests the cohesive energies of 22 transition metals missed by 0.4 eV per atom on average, and a compound carries its elements' errors in proportion.", "The formation energy leaves out zero-point energy, which matters with so much hydrogen, and in our tests those of compounds rich in N–H bonds lay 0.06 to 0.19 eV per atom below their measured enthalpies.", "The cohesive energy is relative to free atoms, and not to free molecules.", "An organic compound can lie far above the hull and still keep, since its bonds change only over high barriers.", "The groups are judged by their atoms' distances, and leave out bonds to metals.", "A label such as N1 counts that element's sites, in the structure's order.", "The formation energy is relative to N₂ molecules, H₂ molecules, fcc Cu, graphite, O₂ molecules and Cl₂ molecules.", "Our list of phases has no other structure of this formula, so none was compared.", "r²SCAN binds monovalent Cu in halides too weakly against divalent Cu and the metal, by 0.3 to 0.5 eV for each Cu atom in our tests against measurement. So it makes the real CuCl, CuBr and CuI unstable, and halides with less Cu too stable.", "Without a U, the gap in r²SCAN+rVV10 of a compound with moments on an open d shell can be several times too narrow.", "r²SCAN+rVV10 can choose the wrong magnetic order, or give one to a crystal that really has none."], "caution": "Some of these results are doubtful; see the notes after them.", "values": {"formation_energy_eV_per_atom": -0.283, "energy_above_hull_meV_per_atom": 202, "cohesive_energy_eV_per_atom": 4.36, "band_gap_eV": 1.44, "gap_is_direct": false, "least_direct_gap_eV": 1.48, "density_g_per_cm3": 1.65, "volume_Å3_per_atom": 10.61, "magnetic_order": "antiferromagnetic", "kind_of_order_is_decided_in_this_method": true, "net_moment_μB_per_formula_unit": 0.0, "covalent_groups_of_non_metals_per_formula_unit": {"C10H15N4": 1, "H2O": 1}, "dimensions_of_bonding": 0, "is_polar": false, "nearest_neighbours_Å": {"H–O": 0.97, "N–H": 1.02, "H–C": 1.09, "N–C": 1.33, "C–C": 1.39, "N–Cu": 1.96, "H–Cl": 2.1, "Cu–Cl": 2.27}, "neighbours": {"N1": "1 C at 1.33 Å, 1 N at 1.35 Å (C–N–N 107°) and 1 Cu at 1.96 Å", "N2, N3 and N4": "1 H at 1.02 to 1.06 Å, 1 C at 1.34 Å and 1 N at 1.35 Å (C–N–N 109 to 112°)", "H1, H3, H4, H5, H6, H7, H10, H12, H14, H15, H16 and H17": "1 C at 1.09 to 1.10 Å", "H2": "1 N at 1.03 Å, facing 1 Cl at 2.10 Å (N–H···Cl 175°)", "H8": "1 N at 1.02 Å, facing 1 Cl at 2.28 Å (N–H···Cl 158°)", "H9": "1 N at 1.06 Å, facing 1 O at 1.61 Å (N–H···O 172°)", "H11": "1 O at 0.98 Å, facing 1 Cl at 2.17 Å (O–H···Cl 172°)", "H13": "1 O at 0.97 Å, facing 1 Cl at 2.28 Å (O–H···Cl 158°)", "Cu": "1 N at 1.96 Å and 4 Cl (3 at 2.27 to 2.33 and 1 at 2.69 Å)", "C1, C2, C7 and C8": "1 N at 1.33 to 1.34 Å and 2 C at 1.39 to 1.48 Å", "C3, C4, C9 and C10": "3 H at 1.09 to 1.10 Å and 1 C at 1.48 Å", "C5 and C6": "3 C at 1.39 to 1.45 Å", "O": "2 H at 0.97 and 0.98 Å (105° apart)", "Cl1": "1 H at 2.10 Å (bonded to another atom) and 1 Cu at 2.30 Å", "Cl2": "1 H at 2.17 Å (bonded to another atom) and 2 Cu at 2.33 and 2.69 Å (Cu–Cl–Cu 96°)", "Cl3": "1 Cu at 2.27 Å"}, "shortest_distances_of_other_pairs_Å": {"Cu–C": 2.99, "Cu–Cu": 3.73}, "lowest_mixture_of_other_formulas": [{"formula": "NH4Cl", "space_group": "P-43m", "share_of_atoms": 0.5, "formation_energy_eV_per_atom": -0.706, "structure_is_from": "the Materials Project"}, {"formula": "C", "share_of_atoms": 0.278}, {"formula": "NH3·H2O", "space_group": "Pbca", "share_of_atoms": 0.194, "formation_energy_eV_per_atom": -0.675}, {"formula": "Cu", "share_of_atoms": 0.028}], "energy_above_that_mixture_meV_per_atom": 202}, "structure": {"cell": {"a": 8.241, "b": 10.512, "c": 10.617, "alpha": 101.89, "beta": 108.06, "gamma": 110.8}, "sites": [["N", "2i", 0.0523, 0.2475, 0.1956], ["N", "2i", 0.1384, 0.8263, 0.3772], ["N", "2i", 0.2133, 0.307, 0.1771], ["N", "2i", 0.3023, 0.8594, 0.4858], ["H", "2i", 0.0618, 0.3797, 0.937], ["H", "2i", 0.0815, 0.8994, 0.3718], ["H", "2i", 0.1251, 0.5639, 0.6431], ["H", "2i", 0.1415, 0.7357, 0.6382], ["H", "2i", 0.1809, 0.3079, 0.8533], ["H", "2i", 0.1985, 0.4841, 0.8632], ["H", "2i", 0.2749, 0.7232, 0.797], ["H", "2i", 0.2549, 0.2425, 0.1222], ["H", "2i", 0.3728, 0.9554, 0.5766], ["H", "2i", 0.3615, 0.1996, 0.4472], ["H", "2i", 0.3869, 0.9129, 0.2165], ["H", "2i", 0.4024, 0.4386, 0.6921], ["H", "2i", 0.4325, 0.1037, 0.7782], ["H", "2i", 0.4795, 0.6522, 0.2246], ["H", "2i", 0.4864, 0.6334, 0.5544], ["H", "2i", 0.4598, 0.1985, 0.322], ["H", "2i", 0.4779, 0.495, 0.1214], ["Cu", "2i", 0.1161, 0.9624, 0.881], ["C", "2i", 0.0254, 0.3573, 0.2579], ["C", "2i", 0.0693, 0.6915, 0.2863], ["C", "2i", 0.1037, 0.3735, 0.8486], ["C", "2i", 0.1384, 0.6675, 0.7031], ["C", "2i", 0.1739, 0.4903, 0.2789], ["C", "2i", 0.1947, 0.6351, 0.341], ["C", "2i", 0.2923, 0.4531, 0.2259], ["C", "2i", 0.3404, 0.745, 0.467], ["C", "2i", 0.4713, 0.5453, 0.2192], ["C", "2i", 0.4898, 0.2546, 0.4312], ["O", "2i", 0.5031, 0.0937, 0.7214], ["Cl", "2i", 0.0518, 0.9651, 0.6552], ["Cl", "2i", 0.1524, 0.9539, 0.1056], ["Cl", "2i", 0.3867, 0.1755, 0.9769]], "relaxed_in": "r²SCAN+rVV10", "before_relaxation": {"source": "a measured one from the Crystallography Open Database", "space_group": "P-1", "cell": {"a": 8.284, "b": 10.591, "c": 10.906, "alpha": 102.44, "beta": 108.44, "gamma": 110.26}, "sites": [["N", "2i", 0.0518, 0.2473, 0.1926], ["N", "2i", 0.1385, 0.8253, 0.3749], ["N", "2i", 0.2122, 0.3069, 0.1751], ["N", "2i", 0.297, 0.8554, 0.4853], ["H", "2i", 0.0542, 0.3671, 0.926], ["H", "2i", 0.0864, 0.8841, 0.3644], ["H", "2i", 0.121, 0.5746, 0.6501], ["H", "2i", 0.1436, 0.7324, 0.6559], ["H", "2i", 0.1679, 0.3134, 0.8499], ["H", "2i", 0.1775, 0.4703, 0.8684], ["H", "2i", 0.2561, 0.7106, 0.7926], ["H", "2i", 0.26, 0.2565, 0.1363], ["H", "2i", 0.3648, 0.9368, 0.5579], ["H", "2i", 0.3862, 0.2144, 0.4447], ["H", "2i", 0.413, 0.91, 0.229], ["H", "2i", 0.422, 0.4325, 0.6977], ["H", "2i", 0.43, 0.098, 0.759], ["H", "2i", 0.4642, 0.6323, 0.2077], ["H", "2i", 0.4752, 0.6398, 0.5607], ["H", "2i", 0.4776, 0.2067, 0.3358], ["H", "2i", 0.4777, 0.4897, 0.1369], ["Cu", "2i", 0.1136, 0.9639, 0.8812], ["C", "2i", 0.0266, 0.3574, 0.255], ["C", "2i", 0.0728, 0.6925, 0.284], ["C", "2i", 0.0961, 0.3699, 0.8517], ["C", "2i", 0.1377, 0.6672, 0.7077], ["C", "2i", 0.1733, 0.4891, 0.2767], ["C", "2i", 0.1943, 0.6346, 0.3397], ["C", "2i", 0.2901, 0.4524, 0.2243], ["C", "2i", 0.3344, 0.7409, 0.4665], ["C", "2i", 0.4677, 0.5433, 0.2172], ["C", "2i", 0.4994, 0.2602, 0.4294], ["O", "2i", 0.4959, 0.091, 0.7185], ["Cl", "2i", 0.0425, 0.9607, 0.6587], ["Cl", "2i", 0.1605, 0.9596, 0.1026], ["Cl", "2i", 0.3801, 0.177, 0.973]]}}, "measured": ["Measured at 173 K: a = 8.284 Å, b = 10.591 Å, c = 10.906 Å, α = 102.44°, β = 108.44° and γ = 110.26° (Kurawa et al., Acta Crystallographica E, 2008; COD 2219146). The relaxed volume is 3.6% smaller. In the measured cell, the relaxed fractional coordinates put every atom but H within 0.10 Å of its measured place, and every H within 0.24 Å. A measured place of H is often rough, above all where it was found with X-rays, which hardly see H and put it too near the atom that it is bonded to."], "notes_on_the_results": {"notes": ["DFT reaches this structure both by itself and after a learned potential has taken the relaxation's first steps. No distortion of lower symmetry was looked for, except any that an order of spins or orbitals brings, so the crystal may be unstable against one.", "Some of its opposed spins lie within one molecule or ion, so they may only be paired there, with no long-range order.", "Through its 1 N and 4 Cl, Cu shares an edge with 1 Cu. That count leaves out C and O.", "The strongest bonds, judged by their lengths, form separate Cu₂C₂₀N₈H₃₀Cl₆ and H₂O groups, and the shortest contact between those is H–O at 1.61 Å. Between atoms other than H it is N–O at 2.66 Å.", "The band gap is indirect, from the zone-boundary point k = (−0.5, 0.5, 0.5) to the zone-boundary point k = (0.5, 0, 0). The least direct gap lies at the zone-boundary point k = (−0.5, 0.5, 0.5). Here k is in the reciprocal axes of the conventional cell."]}, "run_times": {"relaxation_and_ground_state": ["The learned potential PET-MAD, first guess at the structure, which DFT may not use (72 atoms): 64 s on 4 vCPUs (AMD EPYC).", "r²SCAN+rVV10 single point, 24 runs: from 9 s (72 atoms, 12 k-points, light settings) to 58 s (144 atoms, 6 k-points, spin-polarised, light settings) on 16 vCPUs, summing to 9.0 min.", "r²SCAN+rVV10 relaxation, 4 runs (72 atoms, spin-polarised): from 80 s (12 k-points, 14 steps) to 5.6 min (60 k-points, 8 steps) on 16 vCPUs (Intel Xeon), summing to 10 min.", "r²SCAN+rVV10 single point with band energies, 2 runs (72 atoms, 60 k-points, spin-polarised): 3.5 min (bands at 69 k-points) and 4.3 min (bands at 38 k-points) on 16 vCPUs.", "Together these used 7.3 vCPU-hours."]}}